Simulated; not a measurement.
{"formula": "Na2Cu2HfSe4", "space_group": "C2/m", "property": "band gap", "method": {"name": "HSE06, without phonons or spin–orbit coupling, but for the values that name the coupling", "program": "dft", "known_error": "In our tests on nine compounds of Cu with an early transition metal, HSE06 was usually too wide, by 0.3 eV on average, and in two such oxides of Ag it was within 0.25."}, "notes": ["The change that spin–orbit coupling makes to the gap is from HSE06 made self-consistent with it."], "values": {"band_gap_eV": 0.62, "gap_type": "direct", "valence_top_at": "Γ", "conduction_bottom_at": "Γ", "least_direct_gap_eV": 0.62, "band_gap_with_spin_orbit_eV": 0.61, "least_direct_gap_with_spin_orbit_eV": 0.61}, "structure": {"cell": {"a": 14.226, "b": 3.863, "c": 7.375, "beta": 112.46}, "sites": [["Na", "4i", 0.1381, 0, 0.5659], ["Cu", "4i", 0.3152, 0, 0.0102], ["Hf", "2a", 0, 0, 0], ["Se", "4i", 0.203, 0, 0.2061], ["Se", "4i", 0.4886, 0, 0.2469]], "relaxed_in": "r²SCAN", "starting_structure": "a calculated one, made by putting other elements into a structure from the Materials Project or the Crystallography Open Database and relaxing it with the learned potential PET-OMat"}, "ground_state": {"method": "r²SCAN", "program": "dft", "energy_above_hull_meV_per_atom": 16, "band_gap_eV": 0.08, "band_gap_with_spin_orbit_eV": 0.08, "magnetic_order": "none"}, "notes_on_the_results": {"notes": ["The coupling changes the ground state's gap by at most a third, and on average narrows its direct gaps by under a third of the least one, so the bands are taken not to be inverted by it."]}, "run_times": {"this_property": ["HSE06 single point with band energies, 4 runs (9 atoms): from 26 s (60 k-points, bands at 5 k-points) to 50 s (80 k-points, bands at 2 k-points) on 16 vCPUs (Intel Xeon), summing to 2.3 min.", "HSE06 single point, 2 runs (9 atoms): 18 s (80 k-points) and 21 s (60 k-points) on 16 vCPUs.", "HSE06+SOC single point (9 atoms, 60 k-points): 3.3 min on 16 vCPUs (Intel Xeon).", "HSE06+SOC single point with band energies (9 atoms, 60 k-points, bands at 5 k-points): 3.7 min on 32 vCPUs (Intel Xeon).", "Together these used 3.7 vCPU-hours."]}}